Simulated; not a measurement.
{"formula": "CsW(PO4)2", "space_group": "C2/m", "property": "relaxed structure and formation energy", "method": {"name": "r²SCAN+U (U = 3 eV on W)", "program": "dft", "known_error": "On oxides and halides with a U in our tests, it missed measured formation enthalpies by 0.03 eV per atom and volumes by 1% on average. Its competing phases and elements may have used any of our builds. Put on one zero, their energies agreed within 0.13 meV per atom in nine of ten, but about one magnetic run in fifty ended in another state."}, "notes": ["A learned potential took the relaxation's first steps, and DFT finished it. No distortion of lower symmetry was looked for, except any that an order of spins or orbitals brings, so the crystal may be unstable against one.", "The values with spin–orbit coupling rest on a further run, with no atom moved and the spins started along c. All the others leave it out.", "The hull is built from a list of measured and predicted phases of these elements, in the same method. Most of those were relaxed by a learned potential and then loosely by DFT, which in a few left the potential's cell as it was.", "The energies of the metals with a U, and of O₂, F₂ and Cl₂, each have a shift that is fitted to measured formation enthalpies.", "A label such as O1 counts that element's sites, in the structure's order.", "The formation energy is relative to bcc Cs, W's fitted energy, black P (measured enthalpies usually start from red P or else from white P, which lies higher) and O₂'s fitted energy.", "Our list of phases has no other structure of this formula, so none was compared.", "Its gap is called direct or indirect in the zone of the magnetic cell, which is twice as large as the crystal's primitive cell and folds its bands.", "The formation energy isn't corrected for spin–orbit coupling.", "The gap in r²SCAN+U may be too narrow, but a U on Mo or W can also open a gap in a crystal that is really a metal.", "The magnetic orders were compared without spin–orbit coupling, which is strong on W, and can change which is lowest.", "r²SCAN+U can choose the wrong magnetic order, or give one to a crystal that really has none.", "A U can give moments to a compound with one d electron that really has none, as it does the metal SrVO₃, and VO₂, whose ions really pair."], "caution": "Some of these results are doubtful; see the notes after them.", "structure": {"cell": {"a": 8.438, "b": 5.277, "c": 8.765, "beta": 95.24}, "sites": [["Cs", "2a", 0, 0, 0], ["W", "2c", 0, 0, 0.5], ["P", "4i", 0.3666, 0, 0.6829], ["O", "4i", 0.2297, 0, 0.5512], ["O", "4i", 0.3173, 0, 0.8402], ["O", "8j", 0.0282, 0.2644, 0.3476]], "relaxed_in": "r²SCAN+U (U = 3 eV on W)", "before_relaxation": {"source": "a calculated one, made by putting other elements into a structure from the Materials Project or the Crystallography Open Database and relaxing it with the learned potential PET-OMat", "space_group": "C2/m", "cell": {"a": 8.745, "b": 5.274, "c": 8.978, "beta": 93.27}, "sites": [["Cs", "2a", 0, 0, 0], ["W", "2c", 0, 0, 0.5], ["P", "4i", 0.3574, 0, 0.6876], ["O", "4i", 0.2207, 0, 0.5686], ["O", "4i", 0.317, 0, 0.8466], ["O", "8j", 0.0407, 0.2632, 0.3488]]}}, "values": {"formation_energy_eV_per_atom": -2.426, "energy_above_hull_meV_per_atom": 0, "band_gap_eV": 1.84, "gap_is_direct": false, "least_direct_gap_eV": 1.9, "density_g_per_cm3": 4.33, "volume_Å3_per_atom": 16.19, "magnetic_order": "antiferromagnetic", "kind_of_order_is_decided_in_this_method": true, "net_moment_μB_per_formula_unit": 0.0, "band_gap_with_spin_orbit_eV": 1.77, "dimensions_of_bonding": 3, "is_polar": false, "nearest_neighbours_Å": {"P–O": 1.48, "W–O": 1.95, "Cs–O": 3.13}, "neighbours": {"Cs": "10 O (2 at 3.13, 4 at 3.30 and 4 at 3.34 Å)", "W": "6 O (2 at 1.95 and 4 at 1.96 Å) [WO₆ octahedron]", "P": "4 O (1 at 1.48 and 3 at 1.56 Å)", "O1": "1 P at 1.56 Å and 1 W at 1.95 Å (P–O–W 146°)", "O2": "1 P at 1.48 Å and 3 Cs (1 at 3.13 and 2 at 3.30 Å)", "O3": "1 P at 1.56 Å, 1 W at 1.96 Å (P–O–W 142°) and 1 Cs at 3.34 Å"}, "lowest_mixture_of_other_formulas": [{"formula": "WO(PO4)", "space_group": "P2_12_12_1", "share_of_atoms": 0.583, "formation_energy_eV_per_atom": -2.329, "structure_is_from": "the Materials Project"}, {"formula": "CsPO3", "space_group": "P2_1/c", "share_of_atoms": 0.417, "formation_energy_eV_per_atom": -2.541, "structure_is_from": "the Materials Project"}], "energy_above_that_mixture_meV_per_atom": -8}, "notes_on_the_results": {"notes": ["Through its 6 O, W shares corners with 6 P. Through its 4 O, P shares corners with 3 W. That count leaves out Cs.", "Occupations of the d shells' natural orbitals, out of 1 for each spin, with U = 3 eV on W: W, majority 0.97, 0.36, 0.35, 0.28, 0.27 and minority 0.34 × 2, 0.26, 0.24, 0.18.", "The electrons with a U may settle in several states, and this is the lowest that a search found in this cell."]}, "run_times": {"relaxation_and_ground_state": ["The learned potential PET-MAD, first guess at the structure, which DFT may not use (12 atoms): 20 s on 4 vCPUs (AMD EPYC).", "r²SCAN+U single point, 8 runs: from 10 s (12 atoms, 36 k-points, light settings) to 45 s (24 atoms, 16 k-points, spin-polarised, light settings) on 4 vCPUs (Intel Xeon), summing to 3.5 min.", "r²SCAN+U single point, 7 runs (spin-polarised): from 5 s (24 atoms, 16 k-points, light settings) to 21 s (24 atoms, 120 k-points) on 16 vCPUs, summing to 77 s.", "r²SCAN+U search for the lowest filling of the orbitals, 2 runs (spin-polarised, light settings): 35 s (24 atoms, 8 k-points) and 86 s (12 atoms, 18 k-points) on 4 vCPUs (Intel Xeon).", "r²SCAN+U relaxation (12 atoms, 50 k-points, spin-polarised, 9 steps): 13 s on 16 vCPUs (AMD EPYC).", "r²SCAN+U single point with band energies, 4 runs (24 atoms, spin-polarised): from 11 s (16 k-points, bands at 12 k-points) to 57 s (120 k-points, bands at 44 k-points) on 16 vCPUs, summing to 2.1 min.", "r²SCAN+U+SOC single point with band energies (24 atoms, 16 k-points, bands at 12 k-points): 26 s on 16 vCPUs (AMD EPYC).", "Together these used 88 vCPU-minutes."]}}